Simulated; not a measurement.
{"material": "amorphous Co₈₄B₈Ta₄Zr₄", "nominal_atomic_percent": {"B": 8.0, "Co": 84.0, "Ta": 4.0, "Zr": 4.0}, "how_its_cells_were_made": "The learned potential PET-OMat-S 1.0 cooled 4 melts of about 100 atoms (starting temperature 2600 to 2800 K) at 72 to 77 K/ps, with its pressure corrected to DFT's, to 45% of their starting temperature, and then to 300 K in a few ps. VASP, in r²SCAN at one k-point, with collinear spin from a ferromagnetic start, then relaxed each glass's atoms and volume at 0 K. So fast a quench leaves more disorder than a real glass has, and the composition may really crystallise or unmix.", "cell": "Number 1 of 4. One cell's values scatter about the glass's.", "atoms_in_the_cell": {"B": 8, "Co": 84, "Ta": 4, "Zr": 4}, "structure": {"method": "A learned potential's quench, relaxed in r²SCAN by VASP.", "cubic_cell_side_angstrom": 10.37, "positions_angstrom": {"B": [[1.13, 2.18, 10.05], [5.28, 1.06, 9.59], [3.0, 4.74, 10.17], [6.01, 2.37, 3.02], [6.8, 5.72, 3.53], [10.17, 1.04, 9.41], [0.22, 6.04, 9.76], [9.96, 1.46, 3.09]], "Co": [[2.8, 7.7, 3.29], [5.05, 3.04, 9.4], [8.97, 4.92, 10.16], [7.23, 1.22, 10.13], [6.03, 2.69, 5.14], [8.37, 8.31, 4.99], [9.44, 0.65, 1.22], [4.89, 5.35, 0.54], [8.67, 2.33, 4.39], [4.73, 3.94, 2.85], [2.5, 9.66, 4.49], [6.33, 7.08, 4.79], [6.26, 1.94, 7.61], [1.79, 3.18, 6.73], [4.66, 8.85, 7.7], [8.37, 7.34, 0.25], [2.01, 3.93, 2.88], [1.04, 5.24, 7.94], [7.26, 9.74, 1.41], [8.61, 1.07, 8.14], [7.29, 3.89, 3.3], [10.31, 3.02, 8.3], [1.63, 1.12, 8.32], [9.57, 8.82, 1.58], [6.52, 10.18, 8.26], [8.89, 5.96, 3.67], [5.05, 6.35, 2.73], [3.83, 7.69, 1.08], [10.32, 8.0, 3.59], [4.7, 7.19, 9.35], [8.23, 2.84, 6.6], [7.71, 3.29, 8.88], [2.59, 3.2, 8.95], [3.39, 3.28, 1.04], [3.23, 5.59, 4.06], [7.81, 1.73, 2.19], [0.88, 10.21, 2.95], [5.23, 9.56, 10.34], [10.17, 6.26, 1.46], [4.09, 7.92, 5.49], [3.08, 5.18, 6.36], [7.77, 4.83, 5.38], [1.45, 8.08, 1.52], [7.57, 6.69, 6.81], [9.13, 6.92, 8.5], [8.61, 9.02, 7.23], [7.58, 0.51, 5.91], [3.01, 7.09, 7.58], [6.86, 7.98, 8.79], [6.73, 5.61, 9.28], [9.82, 6.65, 5.99], [1.13, 2.02, 1.68], [6.16, 7.54, 0.8], [2.4, 9.44, 6.8], [3.2, 1.21, 0.06], [6.41, 8.82, 6.22], [3.95, 0.97, 8.1], [7.44, 5.73, 1.61], [6.5, 0.65, 3.81], [1.06, 2.3, 4.2], [0.3, 8.94, 5.67], [0.92, 5.91, 3.57], [1.83, 7.14, 5.44], [2.68, 5.74, 1.65], [2.61, 1.24, 5.93], [8.78, 10.15, 3.59], [0.81, 7.62, 7.66], [8.91, 4.86, 7.6], [8.65, 9.58, 9.69], [3.3, 3.38, 4.88], [0.21, 8.06, 9.97], [6.3, 4.36, 7.25], [4.28, 3.1, 6.96], [2.18, 6.5, 9.8], [3.03, 9.87, 1.69], [7.69, 7.81, 2.76], [1.01, 10.35, 0.31], [5.28, 4.97, 5.08], [5.33, 6.59, 7.06], [0.18, 9.73, 8.24], [5.38, 1.27, 1.35], [9.36, 2.64, 0.14], [4.11, 5.07, 8.51], [1.01, 4.27, 0.22]], "Ta": [[9.67, 3.8, 2.37], [0.07, 4.27, 5.38], [6.72, 3.52, 0.89], [4.9, 0.39, 5.84]], "Zr": [[10.29, 1.01, 6.05], [3.51, 1.49, 3.21], [5.23, 9.03, 3.17], [2.7, 9.09, 9.41]]}}, "density": {"method": "The volume that VASP's r²SCAN gave after the learned potential's quench.", "known_error": "Against 31 measured amorphous metals it was 3% high on average, and its root-mean-square error in a change was 9%.", "g_per_cm3": 9.12}}